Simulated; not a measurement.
{"formula": "C11H15N5O3", "space_group": "P-1", "property": "band gap", "method": {"name": "HSE06, without phonons or spin–orbit coupling, but for the values that name the coupling", "program": "dft", "known_error": ""}, "notes": ["Coordinates of k are in the reciprocal axes of the conventional cell."], "values": {"band_gap_eV": 3.89, "gap_type": "direct", "valence_top_at": "zone-boundary point k = (0.5, 0, 0)", "conduction_bottom_at": "zone-boundary point k = (0.5, 0, 0)", "least_direct_gap_eV": 3.89, "band_gap_with_spin_orbit_eV": 3.89}, "structure": {"cell": {"a": 6.886, "b": 9.47, "c": 9.612, "alpha": 91.03, "beta": 107.51, "gamma": 94.2}, "sites": [["C", "2i", 0.0978, 0.0468, 0.178], ["C", "2i", 0.1143, 0.4869, 0.8361], ["C", "2i", 0.1519, 0.1535, 0.4258], ["C", "2i", 0.165, 0.3913, 0.9472], ["C", "2i", 0.224, 0.1378, 0.5763], ["C", "2i", 0.2339, 0.9117, 0.3893], ["C", "2i", 0.3026, 0.0133, 0.6368], ["C", "2i", 0.2885, 0.4422, 0.084], ["C", "2i", 0.3198, 0.6754, 0.9981], ["C", "2i", 0.3677, 0.582, 0.1121], ["C", "2i", 0.3783, 0.7672, 0.5924], ["H", "2i", 0.0553, 1.0068, 0.8655], ["H", "2i", 0.0617, 0.465, 0.3638], ["H", "2i", 0.0943, 0.6401, 0.3155], ["H", "2i", 0.0929, 0.1578, 0.1516], ["H", "2i", 0.1021, 0.2823, 0.9247], ["H", "2i", 0.1312, 0.6945, 0.7868], ["H", "2i", 0.2026, 0.9961, 0.1319], ["H", "2i", 0.2119, 0.2237, 0.6481], ["H", "2i", 0.2487, 0.6899, 0.5826], ["H", "2i", 0.3226, 0.3701, 0.173], ["H", "2i", 0.366, 0.8693, 0.9162], ["H", "2i", 0.4666, 0.7852, 0.7065], ["H", "2i", 0.4628, 0.6216, 0.2188], ["H", "2i", 0.473, 0.7288, 0.5297], ["H", "2i", 0.4817, 0.858, 0.1031], ["O", "2i", 0.0745, 0.2613, 0.3651], ["O", "2i", 0.2276, 0.8097, 0.3059], ["O", "2i", 0.3675, 0.9929, 0.7712], ["N", "2i", 0.0055, 0.5466, 0.3009], ["N", "2i", 0.17, 0.0394, 0.3363], ["N", "2i", 0.1926, 0.6244, 0.8658], ["N", "2i", 0.3071, 0.9027, 0.5381], ["N", "2i", 0.3875, 0.8119, 0.0076]], "relaxed_in": "r²SCAN+rVV10", "starting_structure": "a measured one from the Crystallography Open Database"}, "ground_state": {"method": "r²SCAN+rVV10", "program": "dft", "energy_above_hull_meV_per_atom": 133, "band_gap_eV": 3.15, "magnetic_order": "none"}, "notes_on_the_results": {"notes": ["Spin–orbit coupling doesn't change the gap in r²SCAN on this structure, and so is taken not to change HSE06's.", "The remaining notes are on the crystal's structure and ground state.", "Its volume ends 6% smaller than in the measured structure from which it began. The calculation leaves out thermal and zero-point expansion."]}, "run_times": {"this_property": ["HSE06 single point with band energies (68 atoms, 12 k-points, bands at 6 k-points): 36 s on 16 vCPUs (AMD EPYC).", "r²SCAN single point, 2 runs (68 atoms): 14 s (24 k-points) and 28 s (80 k-points) on 16 vCPUs (Intel Xeon).", "r²SCAN single point with band energies, 3 runs (68 atoms, 24 k-points): from 16 s (bands at 15 k-points) to 52 s (bands at 69 k-points) on 16 vCPUs (Intel Xeon), summing to 1.9 min.", "r²SCAN+SOC single point with band energies (68 atoms, 24 k-points, with a search for the band edges over many further k-points): 34 s on 16 vCPUs (Intel Xeon).", "Together these used 61 vCPU-minutes.", "Of these, the runs added for a study of the band edges with spin–orbit coupling (methods run: r²SCAN, r²SCAN+SOC) used 51 vCPU-minutes.", "A calculation may also rest on runs that weren't added for it."]}}